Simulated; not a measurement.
{"formula": "Sr2Ca2As2O", "space_group": "I4/mmm", "property": "lattice thermal conductivity", "of": {"temperature_K": 300}, "method": {"name": "the phonons' Boltzmann equation with three-phonon, four-phonon and isotope scattering, and wave-like tunnelling between branches, on forces from r²SCAN+rVV10", "program": "The DFT code, phono3py 4.13 and FourPhonon 1.3, with our own scripts for the force constants", "known_error": "In our test of r²SCAN near 300 K on 44 crystals that are bonded in three dimensions, it lay typically 13% above single crystals' measured values and 50% above polycrystals', and one in ten was off by a factor of 2."}, "notes": ["The crystal is taken as perfectly ordered, and any mixing of its elements on one kind of site, as in a solid solution, would usually lower the conductivity, and greatly if their masses differ widely.", "The conductivity is a mean over directions, for the perfect lattice as it is at 0 K, whether or not that survives to this temperature.", "The force constants were fitted to the forces in 98 randomly displaced supercells, with Born charges found by perturbation theory with r²SCAN.", "The strongest bonds set the cubic forces' share, which says little of a loosely held atom.", "The carriers' medians are weighted by the heat that each mode carries, and that of the free path needn't be the product of the other two. These medians follow whichever modes still carry the heat, so more scattering can raise them.", "Branches are counted from the lowest at each wavevector.", "The phonons' mesh has 2,250 wavevectors, and a listed mode's share of the heat is that of all its equivalent wavevectors together. The modes nearest Γ also stand for the longer waves that the mesh misses, so their shares, and those of the lowest frequencies, depend on the mesh.", "Tunnelling between branches is in the conductivity, and is left out of the shares of the heat and of the medians.", "Wavevectors q are in the reciprocal axes of the conventional cell.", "The remaining notes are on the crystal's structure and ground state.", "The gap in r²SCAN+rVV10 is typically 20 to 30% too narrow, by our tests."], "structure": {"cell": {"a": 4.6, "c": 16.058}, "sites": [["Sr", "4e", 0, 0, 0.1702], ["Ca", "4c", 0, 0.5, 0], ["As", "4e", 0, 0, 0.3682], ["O", "2a", 0, 0, 0]], "relaxed_in": "r²SCAN+rVV10", "starting_structure": "a calculated one, made by putting other elements into a structure from the Materials Project or the Crystallography Open Database and relaxing it with the learned potential PET-OMat"}, "values": {"conductivity_W_per_m_K": 4.2, "conductivity_by_axis_W_per_m_K": {"a": 4.7, "b": 4.7, "c": 3.3}, "isotopically_pure_conductivity_W_per_m_K": 4.3, "conductivity_in_100_nm_grains_W_per_m_K": 3.0, "conductivity_by_axis_within_one_100_nm_grain_W_per_m_K": {"a": 3.4, "b": 3.4, "c": 2.1}, "frequency_below_which_heat_is_carried_in_100_nm_grains_cm-1": {"50%": 79, "90%": 265}, "percent_of_heat_by_the_lowest_three_branches_in_100_nm_grains": 56, "lattice_thermal_diffusivity_mm2_per_s": 2.7, "isochoric_heat_capacity_MJ_per_m3_K": 1.59, "heat_carriers": {"median_free_path_nm": 28, "median_speed_km_per_s": 2.8, "median_lifetime_ps": 9.8, "percent_of_heat_capacity_that_carries_half_the_heat": 1.5}, "frequency_below_which_heat_is_carried_cm-1": {"50%": 64, "90%": 217}, "percent_of_heat_by_frequency_cm-1": {"0 to 50": 38, "50 to 100": 37, "100 to 150": 10, "150 to 200": 4, "200 to 250": 4, "250 to 300": 3, "300 to 350": 3, "over 350": 2}, "percent_of_heat_by_branch": {"1": 22, "2": 22, "3": 23, "4": 4, "5": 4, "6": 1, "7 to 21": 23}, "modes_that_carry_the_most_heat": [{"branch": 3, "at": "q = (1/15, 0, 1/5)", "equivalent_wavevectors": 8, "frequency_cm-1": 33, "speed_km_per_s": 5.0, "lifetime_ps": 34, "percent_of_heat": 2.9}, {"branch": 1, "at": "q = (1/15, 0, 0)", "equivalent_wavevectors": 4, "frequency_cm-1": 14, "speed_km_per_s": 3.0, "lifetime_ps": 150, "percent_of_heat": 2.8}, {"branch": 3, "at": "q = (1/15, 0, 0)", "equivalent_wavevectors": 4, "frequency_cm-1": 26, "speed_km_per_s": 5.3, "lifetime_ps": 47, "percent_of_heat": 2.8}, {"branch": 1, "at": "q = (0, 0, 1/5)", "equivalent_wavevectors": 2, "frequency_cm-1": 12, "speed_km_per_s": 2.9, "lifetime_ps": 280, "percent_of_heat": 1.9}, {"branch": 2, "at": "q = (0, 0, 1/5)", "equivalent_wavevectors": 2, "frequency_cm-1": 12, "speed_km_per_s": 2.9, "lifetime_ps": 280, "percent_of_heat": 1.9}, {"branch": 1, "at": "q = (1/15, 0, 1/5)", "equivalent_wavevectors": 8, "frequency_cm-1": 21, "speed_km_per_s": 3.3, "lifetime_ps": 49, "percent_of_heat": 1.8}, {"branch": 2, "at": "q = (1/15, 0, 0)", "equivalent_wavevectors": 4, "frequency_cm-1": 17, "speed_km_per_s": 3.5, "lifetime_ps": 64, "percent_of_heat": 1.6}, {"branch": 3, "at": "q = (2/15, 1/15, 1/5)", "equivalent_wavevectors": 16, "frequency_cm-1": 59, "speed_km_per_s": 4.5, "lifetime_ps": 14, "percent_of_heat": 1.4}], "heat_capacity_weighted_anharmonic_linewidth_percent_of_frequency": 1.5, "cubic_forces_at_classical_thermal_displacements_percent_of_harmonic": 15, "four_phonon_percent_of_heat_carrying_phonons_scattering": 12, "tunnelling_percent_of_conductivity": 3}, "ground_state": {"method": "r²SCAN+rVV10", "program": "dft", "energy_above_hull_meV_per_atom": 0, "magnetic_order": "none"}, "notes_on_the_results": {"notes": ["The conductivity would be 16% higher without four-phonon scattering, and unchanged in the relaxation-time approximation.", "Our own correction for the longest sound waves, which phono3py's mesh samples poorly, gives 9% of the conductivity.", "The grains' walls are taken to scatter every phonon. The conductivity in grains includes 0.13 W/(m K) of tunnelling, which was calculated again with the walls' scattering added to the modes' widths. The values by axis within one grain include tunnelling.", "Tunnelling isn't calculated again for the mean values without four-phonon scattering and with one isotope of each element, but is held at 0.13 W/(m K).", "By the fitted force constants, the lowest optical mode at Γ is 91 cm⁻¹, moving the atoms mostly perpendicular to c, with 63% of its kinetic energy on Sr and 37% on As; and the lowest mode of the waves that double the cell, at the zone-boundary point q = (0, 0, 1), is 49 cm⁻¹, moving the atoms mostly perpendicular to c, with 43% of its kinetic energy on As, 27% on Sr and 26% on Ca. A mode can be low because its atoms are heavy, so these shares needn't show which atom is held most loosely.", "A separate calculation of its harmonic spectrum, by frozen waves, found no imaginary mode at its own wavevectors."]}, "run_times": {"this_property": ["Drawing of randomly displaced supercells: 1 s on 4 vCPUs (Intel Xeon).", "r²SCAN+rVV10 single point, 60 runs: from 9 s (28 atoms, 12 k-points) to 35 s (35 atoms, 3×3×3 k-mesh) on 16 vCPUs (AMD EPYC), summing to 13 min.", "r²SCAN+rVV10 single point, 42 runs: from 15 s (21 atoms, 12 k-points) to 26 s (28 atoms, 2×2×2 k-mesh) on 4 vCPUs, summing to 15 min.", "r²SCAN DFPT permittivity and Born charges with their ground state (7 atoms, 147 k-points, 1,176-point k-mesh for the density and further k-points of its own for the field's response): 40 s on 16 vCPUs (AMD EPYC).", "phono3py and FourPhonon, phonon Boltzmann transport with three-phonon scattering and randomly sampled four-phonon processes, after a fit of force constants to given forces (7 atoms, 2,250 three-phonon q-points): 5.0 min on 16 vCPUs (AMD EPYC).", "Together these used 5.9 vCPU-hours."]}}